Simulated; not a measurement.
{"formula": "Pd5Cu2Ag5", "space_group": "C2/m", "property": "electric field gradients and quadrupole couplings", "method": {"name": "r²SCAN", "program": "our DFT code", "known_error": "In our tests on 74 crystals, 83 quadrupole couplings of various elements lay typically 10% from the measured ones, and within 25% four times in five, though small ones can be far off."}, "notes": ["The gradients are for atoms at rest. Vzz is the tensor's principal value of largest size. A coupling is the size of eQVzz/h, for the isotope's tabulated quadrupole moment Q (Stone, IAEA, INDC(NDS)-0833, 2021). A site's number counts its element's sites in the structure's order."], "caution": "Some of these results are doubtful; see the notes after them.", "values": {"sites": {"Pd1": {"Vzz_1e21_V_per_m2": -3.06, "asymmetry": 0.31, "isotope": "105Pd", "quadrupole_coupling_size_MHz": 48.8, "highest_NQR_line_MHz": 14.4}, "Pd2": {"Vzz_1e21_V_per_m2": -2.06, "asymmetry": 0.34, "isotope": "105Pd", "quadrupole_coupling_size_MHz": 32.9, "highest_NQR_line_MHz": 9.65}, "Pd3": {"Vzz_1e21_V_per_m2": -1.44, "asymmetry": 0.65, "isotope": "105Pd", "quadrupole_coupling_size_MHz": 22.9, "highest_NQR_line_MHz": 6.42}, "Cu": {"Vzz_1e21_V_per_m2": 0.96, "asymmetry": 0.54, "Vzz_axis": "at 47° to its shortest bond (to Pd)", "isotope": "63Cu", "quadrupole_coupling_size_MHz": 5.09, "highest_NQR_line_MHz": 2.67}, "Ag1": {"Vzz_1e21_V_per_m2": -1.84, "asymmetry": 0.51}, "Ag2": {"Vzz_1e21_V_per_m2": -0.96, "asymmetry": 0.89}, "Ag3": {"Vzz_1e21_V_per_m2": -1.11, "asymmetry": 0.83}}}, "structure": {"cell": {"a": 11.91, "b": 3.887, "c": 8.93, "beta": 117.14}, "sites": [["Pd", "2a", 0, 0, 0], ["Pd", "4i", 0.0772, 0, 0.7491], ["Pd", "4i", 0.1681, 0, 0.497], ["Cu", "4i", 0.4172, 0, 0.7444], ["Ag", "2d", 0, 0.5, 0.5], ["Ag", "4i", 0.2471, 0, 0.2517], ["Ag", "4i", 0.3375, 0, 0.0008]], "relaxed_in": "r²SCAN", "starting_structure": "a calculated one from the Alexandria database"}, "ground_state": {"method": "r²SCAN", "program": "our DFT code", "energy_above_hull_meV_per_atom": 43, "magnetic_order": "none"}, "notes_on_the_results": {"notes": ["By Löwdin's projections, Cu's d orbitals hold 9.81 electrons, and dxy + dx²−y² − (dxz + dyz)/2 − dz² is 0.00, with z along the axis of Vzz. These counts move charge from anions to cations, so they compare only between sites with like neighbours, and to about 0.03 electron. A positive imbalance makes Vzz more positive, but uneven p orbitals, which aren't counted, often outweigh it.", "The gradient at Pd1, Pd2 and Pd3 is what is left of large parts that cancel. In our repeats of gradients over 0.3 × 10²¹ V/m² that passed our other checks, our DFT code's and VASP's sizes differed by over a quarter at 3 of 36 sites of Pd and 12 of 55 of Pt.", "At Pd1, Pd2, Pd3, Ag1, Ag2 and Ag3, a coarser mesh of k-points may change the gradient by up to a quarter, or by 0.04 × 10²¹ V/m² where it is small.", "Where the asymmetry is near 1, Vzz's sign and axis say little."]}, "run_times": {"this_property": ["Our DFT code, r²SCAN single point with electric field gradients, 2 runs (12 atoms): 20 s (525 k-points) and 64 s (1,080 k-points) on 16 vCPUs (Intel Xeon).", "Our DFT code, r²SCAN single point (12 atoms, 525 k-points): 53 s on 16 vCPUs (Intel Xeon).", "Together these used 37 vCPU-minutes."]}}